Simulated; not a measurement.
{"formula": "Nb2PtSe6", "space_group": "C2/m", "property": "one free layer's structure and bands, and the energy to peel it off the crystal", "method": {"name": "r²SCAN+rVV10", "program": "dft", "known_error": "In our tests its exfoliation energies lay within the wide scatter of measurements for three crystals and 35% under the one measurement for a fourth, and of gapless layers only graphene has been compared, whose work function it put 0.3 eV too low."}, "notes": ["The layer's values leave out spin–orbit coupling.", "The shortest contact between the crystal's layers is Se–Se.", "The layer was relaxed with about 14 Å of vacuum between its images, keeping its symmetry, and wasn't tested for distortions or unstable vibrations. Its cell is converged to about 0.3% by its stress, with any steps made between relaxations in fixed cells.", "The space group and the ground state are the bulk crystal's, as are the sizes of the errors in the later notes, though their warnings about the method hold for the layer too."], "caution": "Some of these results are doubtful; see the notes after them.", "structure": {"free_layer": {"layer_group_in_its_standard_setting": "c2/m11", "cell": {"a": 3.386, "b": 9.583, "gamma": 100.18}, "columns": ["element", "x", "y", "height_Å"], "atoms": [["Pt", 0.0, 0.0, 0.0], ["Nb", 0.3526, 0.7052, -0.441], ["Nb", 0.6474, 0.2948, 0.441], ["Se", 0.9212, 0.8425, -1.951], ["Se", 0.1064, 0.2127, -1.404], ["Se", 0.7578, 0.5156, -1.356], ["Se", 0.2422, 0.4844, 1.356], ["Se", 0.8937, 0.7873, 1.404], ["Se", 0.0788, 0.1575, 1.951]], "relaxed_in": "r²SCAN+rVV10"}, "bulk_crystal": {"cell": {"a": 12.622, "b": 3.389, "c": 10.463, "beta": 116.79}, "sites": [["Pt", "2a", 0, 0, 0], ["Nb", "4i", 0.3217, 0, 0.7119], ["Se", "4i", 0.0054, 0, 0.2376], ["Se", "4i", 0.2173, 0, 0.1248], ["Se", "4i", 0.3392, 0, 0.4595]], "relaxed_in": "r²SCAN+rVV10", "starting_structure": "a calculated one, made by putting other elements into a structure from the Materials Project or the Crystallography Open Database and relaxing it with the learned potential PET-OMat"}}, "values": {"exfoliation_energy_meV_per_Å2": 23.2, "exfoliation_energy_meV_per_atom": 83, "layer_band_gap_eV": 0.0, "layer_states_at_fermi_level_per_eV_per_atom": 0.2, "layer_band_overlap_eV": 0.55, "layer_work_function_eV": 5.27, "layer_magnetic_order": "none", "layer_thickness_between_outermost_nuclei_Å": 3.9, "layer_strain_when_freed_percent": {"least": -0.4, "greatest": -0.1}, "layer_spacing_in_the_crystal_Å": 6.22, "shortest_contact_between_layers_Å": 3.51}, "ground_state": {"method": "r²SCAN+rVV10", "program": "dft", "energy_above_hull_meV_per_atom": 6, "magnetic_order": "none"}, "notes_on_the_results": {"notes": ["The layer's bands overlap only slightly, and the method makes gaps too narrow, so the real layer may have one."]}, "run_times": {"this_property": ["r²SCAN+rVV10 single point, 15 runs (9 atoms): from 12 s (96 k-points, cell with vacuum) to 40 s (1,056 k-points) on 16 vCPUs (AMD EPYC), summing to 7.0 min.", "r²SCAN+rVV10 relaxation in a fixed cell, 4 runs (9 atoms, 96 k-points, cell with vacuum): from 19 s to 21 s (both of those: 4 steps) on 16 vCPUs (AMD EPYC), summing to 79 s.", "r²SCAN+rVV10 single point with band energies, 3 runs (9 atoms, 96 k-points, cell with vacuum): from 16 s (bands at 28 k-points) to 19 s (bands at 30 k-points) on 16 vCPUs (AMD EPYC), summing to 54 s.", "Together these used 2.5 vCPU-hours."]}}